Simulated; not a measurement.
{"formula": "RbAg3TiSe4", "space_group": "P-43m", "property": "electric field gradients and quadrupole couplings", "method": {"name": "r²SCAN+rVV10", "program": "dft", "known_error": "In our tests on 74 crystals, 83 quadrupole couplings of various elements lay typically 10% from the measured ones, and within 25% four times in five, though small ones can be far off."}, "notes": ["The gradients are for atoms at rest. Vzz is the tensor's principal value of largest size.", "The remaining notes are on the crystal's structure and ground state.", "r²SCAN+rVV10 puts Cu's and Ag's filled d levels too high, so such a compound's gap is typically 0.6 to 1.1 eV too narrow, and can close."], "structure": {"cell": {"a": 6.421}, "sites": [["Rb", "1a", 0, 0, 0], ["Ag", "3c", 0, 0.5, 0.5], ["Ti", "1b", 0.5, 0.5, 0.5], ["Se", "4e", 0.2837, 0.2837, 0.2837]], "relaxed_in": "r²SCAN+rVV10", "starting_structure": "a calculated one, made by putting other elements into a structure from the Materials Project or the Crystallography Open Database and relaxing it with the learned potential PET-OMat"}, "values": {"sites": {"Rb": {"Vzz_1e21_V_per_m2": 0.0}, "Ag": {"Vzz_1e21_V_per_m2": -4.2, "asymmetry": 0.0, "Vzz_axis": "along ⟨100⟩"}, "Ti": {"Vzz_1e21_V_per_m2": 0.0}, "Se": {"Vzz_1e21_V_per_m2": -9.23, "asymmetry": 0.0}}}, "ground_state": {"method": "r²SCAN+rVV10", "program": "dft", "energy_above_hull_meV_per_atom": 56, "magnetic_order": "none"}, "notes_on_the_results": {"notes": ["Among the atoms of Ag, Vzz lies along 3 different directions.", "By Löwdin's projections, Ag's d orbitals hold 9.88 electrons, and dxy + dx²−y² − (dxz + dyz)/2 − dz² is +0.02, with z along the axis of Vzz. These counts move charge from anions to cations, so they compare only between sites with like neighbours, and to about 0.03 electron. A positive imbalance makes Vzz more positive, but uneven p orbitals, which aren't counted, often outweigh it."]}, "run_times": {"this_property": ["r²SCAN+rVV10 single point with electric field gradients (9 atoms, 128 k-points): 15 s on 4 vCPUs (Intel Xeon).", "r²SCAN+rVV10 single point (9 atoms, 128 k-points): 18 s on 4 vCPUs (Intel Xeon).", "Together these used 2.2 vCPU-minutes."]}}